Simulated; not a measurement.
{"formula": "Li4CrTi3S8", "space_group": "Cm", "property": "band gap", "method": {"name": "HSE06, without phonons or spin–orbit coupling", "program": "dft", "known_error": "In our tests on 44 magnetic insulators of 3d metals, HSE06 missed the measured gap, mostly an edge of absorption, by 0.7 eV on average, and was usually too wide."}, "notes": ["HSE06 can open a false gap in a magnetic chalcogenide, pnictide or intermetallic compound of V, Cr, Fe, Co or Ni that is really a metal, or make a real gap far too wide: in one of our tests three times the measured one.", "The remaining notes are on the crystal's structure and ground state.", "r²SCAN can choose the wrong magnetic order, or give one to a crystal that really has none."], "caution": "The crystal's structure or ground state is in some doubt; see the notes after the results.", "values": {"band_gap_eV": 1.29, "gap_type": null, "least_direct_gap_eV": null}, "structure": {"cell": {"a": 12.137, "b": 7.008, "c": 7.302, "beta": 123.7}, "sites": [["Li", "2a", 0, 0, 0], ["Li", "2a", 0.4832, 0, 0.979], ["Li", "4b", 0.2336, 0.2322, 0.0003], ["Cr", "2a", 0.9883, 0, 0.4933], ["Ti", "2a", 0.499, 0, 0.4952], ["Ti", "4b", 0.2309, 0.271, 0.4956], ["S", "2a", 0.2272, 0, 0.7205], ["S", "2a", 0.2471, 0, 0.2767], ["S", "2a", 0.7384, 0, 0.7508], ["S", "2a", 0.745, 0, 0.2574], ["S", "4b", 0.4812, 0.2559, 0.7209], ["S", "4b", 0.4903, 0.2535, 0.2573]], "relaxed_in": "r²SCAN", "starting_structure": "a calculated one, made by putting other elements into a structure from the Materials Project or the Crystallography Open Database and relaxing it with the learned potential PET-OMat"}, "ground_state": {"method": "r²SCAN", "program": "dft", "energy_above_hull_meV_per_atom": 18, "band_gap_eV": 0.18, "magnetic_order": "antiferromagnetic"}, "notes_on_the_results": {"notes": ["Whether the gap is direct is left open, since the calculated cell, of 32 atoms, is nearly 8 copies of a smaller one, whose bands it folds together.", "The remaining notes are on the crystal's structure and ground state.", "The crystal's structure is within 0.1 Å of space group R3m.", "The crystal's relaxation began in space group R-3m with 16 atoms in the primitive cell, and didn't keep that symmetry.", "Against the structure on which the magnetic orders were first compared, the lowest one's relaxation strains the crystal by up to 1.0% and shifts atoms by up to 0.17 Å.", "Calculated moments can open a gap as narrow as this crystal's in one that is really a metal, as r²SCAN's do in TaSe₂, though a real gap may also be wider."]}, "run_times": {"this_property": ["HSE06 single point with band energies (32 atoms, 18 k-points, bands at 9 k-points, spin-polarised): 3.6 min on 16 vCPUs (Intel Xeon)."]}}